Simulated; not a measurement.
{"formula": "BiCuPdSe3", "space_group": "P2_12_12_1", "property": "point defect", "of": {"defect": "Pd on Cu's site"}, "method": {"name": "r²SCAN supercell at one k-point, searched from several starting structures in PBEsol, corrected for its size, and set against HSE06's band edges", "program": "VASP 6.6.1, with our DFT code for the band edges and the permittivity, and pydefect 0.10.1 for the correction"}, "notes": ["Charges from +3 to −1 were calculated, in a supercell of 48 atoms whose images lie 9.5 Å apart. There, at one mean-value k-point, away from Γ, VASP relaxed 17 defect structures with PBEsol, and then, with r²SCAN, the best at each charge that the defect held. A relaxation stops, often at its first step in the second functional, once it is predicted to gain under 4 meV more in the first or 8 meV in the second, and that gain is counted. One that runs out of steps may have up to 50 meV left. The size correction (after Kumagai and Oba) uses a static permittivity of 29 to 35 by axis, from our DFT code's perturbation theory with r²SCAN. That functional gives this crystal a direct gap of only 0.53 eV, so the permittivity is a rough one, from a coarse k-mesh that avoids the points of high symmetry.", "Where Pd has a partly filled d or f shell, its levels are less sure, since r²SCAN misplaces such a shell.", "The remaining notes are on the crystal's structure and ground state.", "r²SCAN puts Cu's and Ag's filled d levels too high, so such a compound's gap is typically 0.6 to 1.1 eV too narrow, and can close."], "caution": "Some of these results are doubtful; see the notes after them.", "values": {"host_band_gap_eV": 1.0, "stable_charges": [1, 0, -1], "transition_levels": [{"charges": "+1/0", "above_valence_band_eV": 0.44, "below_conduction_band_eV": 0.56}, {"charges": "0/-1", "above_valence_band_eV": 0.6, "below_conduction_band_eV": 0.4}], "formation_energy_with_fermi_level_at_valence_band_top_eV": {"+3": 0.72, "+2": 0.82, "+1": 0.38, "0": 0.82, "-1": 1.42}, "formation_energy_with_fermi_level_in_mid_gap_eV": 0.82, "growth_for_these_energies": {"favours_the_defect": "most", "chemical_potentials_from_elements_at_0_K_eV": {"Pd": -0.35, "Cu": -0.15}, "in_equilibrium_with": ["solid Bi₂Se₃ from the Materials Project", "solid PdSe from the Materials Project", "solid BiPdSe from the Materials Project"]}, "opposite_growth": {"chemical_potentials_from_elements_at_0_K_eV": {"Pd": -0.6, "Cu": -0.14}, "in_equilibrium_with": ["solid Bi₂Se₃ from the Materials Project", "solid Cu₃Se₂ from the Materials Project", "solid CuSe from our own calculations"], "adds_to_formation_energy_eV": 0.26}, "unpaired_electrons": {"+1": 2, "0": 1, "-1": 0}, "capture_of_a_carrier": {"charge_before": 1, "captures": "electron", "zero_phonon_line_eV": 0.56, "relaxation_energy_eV": 0.09, "mean_phonon_energy_meV": null, "huang_rhys_factor": null, "classical_barrier_to_nonradiative_capture_eV": null, "emission_peak_if_radiative_eV": 0.47, "emission_width_at_300_K_eV": 0.16}}, "structure": {"cell": {"a": 5.125, "b": 8.054, "c": 13.437}, "sites": [["Bi", "4a", 0.0879, 0.1216, 0.1326], ["Cu", "4a", 0.0301, 0.1147, 0.4393], ["Pd", "4a", 0.0068, 0.6342, 0.7503], ["Se", "4a", 0.2284, 0.1331, 0.9124], ["Se", "4a", 0.2331, 0.6331, 0.9142], ["Se", "4a", 0.2463, 0.3822, 0.7026]], "relaxed_in": "r²SCAN", "starting_structure": "a measured one from the Crystallography Open Database"}, "ground_state": {"method": "r²SCAN", "program": "our DFT code", "energy_above_hull_meV_per_atom": 0, "magnetic_order": "none"}, "notes_on_the_results": {"notes": ["Aligned by the mean electrostatic potential, HSE06's valence-band top lies 0.43 eV below r²SCAN's, and its conduction-band bottom 0.09 eV above r²SCAN's, whose gap is 0.48 eV with the supercell's settings. These values leave out spin–orbit coupling, which narrows the ground state's gap by 0.09 eV. Unless it is said below, a deep level stays put while those edges move, so its depth changes by that edge's shift.", "At a charge of +1, with two unpaired electrons and 34% of the atoms' spin on one Pd, it has 4 Se at 2.46 to 2.49 Å, where Cu had 4 Se at 2.39 Å. At a charge of 0, with one unpaired electron and 34% of the atoms' spin on one Pd, it has 4 Se at 2.44 to 2.60 Å, where Cu had 4 Se at 2.39 Å, and lies 0.3 Å off the site. At a charge of −1, it has 4 Se at 2.44 to 2.60 Å, where Cu had 4 Se at 2.39 Å, and lies 0.4 Å off the site.", "At a charge of +1 the defect can capture an electron from the conduction-band bottom, which frees 0.56 eV. The atoms then move, by 8.1 amu^½ Å in mass-weighted distance, and give 0.09 eV to phonons, so the emission peaks at 0.47 eV. They relax too little within the cell for the phonons' energy to be told from noise, but by a classical estimate the band is 0.16 eV wide at half its height at 300 K. As it came, that energy is 15 meV, for a Huang–Rhys factor of 5.8, which is only for information. The two states' parabolas cross 0.65 eV up, which is the classical barrier to capture without light. Any error in HSE06's gap passes into these energies. This isn't the light of a transition within Pd's own d or f shells, which wasn't calculated. With so little relaxation the barrier can't be told from noise either. In our tests in GaN, this method's emission peaks were 0.15 to 0.9 eV too low.", "At a charge of +3 and +2, where it isn't stable, the last carriers may be the band's own, which only so small a cell holds near the defect. The charge 0 is stable by only 0.08 eV, which is within this method's error, so it may not be stable at all. Each charge's spin was chosen at a k-point that splits degenerate levels, and in PBEsol unless another came close there, so a higher one may be the true one. Only the nearest neighbours are listed, so longer bonds may be left out.", "The remaining notes are on the crystal's structure and ground state.", "The ground state's band edges weren't searched for again with spin–orbit coupling, so its gap with that may be too wide."], "on_the_method": {"known_error": "This sort of defect wasn't checked systematically, but donors' levels deeper than 0.1 eV were 0.4 eV from measured ones on average, and anion vacancies' 0.6 eV; formation energies were 0.5 eV off for Schottky and Frenkel pairs, nearly all in halides, and a like calculation of neutral oxygen vacancies was 0.8 eV off."}}, "run_times": {"this_property": ["Our DFT code, HSE06 single point with band energies (24 atoms, 30 k-points, bands at 9 k-points): 12 min on 32 vCPUs (AMD EPYC).", "Our DFT code, r²SCAN single point with band energies (24 atoms, 54 k-points, bands at 4 k-points): 23 s on 16 vCPUs (AMD EPYC).", "Our DFT code, r²SCAN DFPT permittivity and Born charges with their ground state (24 atoms, 30 k-points): 36 min on 16 vCPUs (AMD EPYC).", "Our DFT code, r²SCAN DFPT Γ-point phonons with their ground state (24 atoms, 30 k-points): 6.2 h on 16 vCPUs (AMD EPYC).", "pydefect, finite-size charge corrections, 19 runs: 2 to 3 s each on 4 vCPUs (AMD EPYC), summing to 43 s.", "Its runs, timed or not, include those on the perfect crystal, and any on an element, but not those behind its hull of competing phases."]}}